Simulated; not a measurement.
{"formula": "Ca2YNi9", "space_group": "R-3m", "property": "magnetic moments under pressure", "method": {"name": "r²SCAN, from cells of slightly less and more volume with the shape and atoms relaxed, at 0 K", "program": "dft", "known_error": "In our tests of r²SCAN on three strongly magnetic metals, the net moment's fall with pressure was within 12% of the measured one in two of them, but three times too small in YFe₂, and in 29 crystals whose d ln m/d ln V was 1 or more, another meta-GGA found no magnetic order in half, and typically differed by a factor of two in the rest."}, "caution": "The crystal's structure or ground state is in some doubt; see the notes after the results.", "values": {"log_moment_slope_with_log_volume": 1.65, "hydrostatic_bulk_modulus_GPa": 125}, "structure": {"cell": {"a": 4.92, "c": 24.23}, "sites": [["Ca", "6c", 0, 0, 0.1412], ["Y", "3a", 0, 0, 0], ["Ni", "3b", 0, 0, 0.5], ["Ni", "6c", 0, 0, 0.3326], ["Ni", "18h", 0.1657, 0.8343, 0.4134]], "relaxed_in": "r²SCAN", "starting_structure": "a calculated one from the Open Quantum Materials Database"}, "ground_state": {"method": "r²SCAN", "program": "dft", "energy_above_hull_meV_per_atom": 1, "magnetic_order": "ferromagnetic", "kind_of_order_is_decided_in_this_method": false}, "notes_on_the_results": {"notes": ["With 2% less and more volume (steps of 0.02 in ln V), and the shape and atoms relaxed, in the same magnetic order, the pressure changes by +2.62 and −2.38 GPa, which is a bulk modulus of 125 GPa. Each 1% of volume changes a by 0.33% and c by 0.34%.", "The integral of the spin density's size, which is 0.36 μB per atom, changes by −3.28% when squeezed and by +3.31% when stretched, so d ln m/d ln V is 1.65. The net moment changes by −0.072 and +0.072 μB per formula unit.", "The remaining notes are on the crystal's structure and ground state.", "The magnetic order is undecided, since the lowest states are too close to rank with confidence. DFT often gives a metal weak moments that the real one lacks, so this one's may not be real."]}, "run_times": {"this_property": ["r²SCAN relaxation in a fixed cell, 5 runs (12 atoms, 500 k-points, spin-polarised): from 18 s to 46 s (both of those: 3 steps) on 16 vCPUs, summing to 2.4 min."]}}